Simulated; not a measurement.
{"material": "amorphous SiO₂/largely crystalline HfO₂ with an oxide layer of 50% Dy and 50% La", "family": "dipole layers between amorphous silica and largely crystalline hafnia", "design": {"dopant": "La", "codopant": "Dy", "share": 50}, "added_cations_1e14_per_cm2": {"Dy": 3.63, "La": 3.63}, "method": "Learned potentials made this structure. NEP89 quenched the two films, and PET-MAD relaxed them, and then, with every mass set to 25 u, melted the middle of the stack at 5000 K, held it at 3200 K for 4.5 ps, cooled it to 1400 K in 9 ps and then to 100 K, and relaxed it. r²SCAN in our DFT code at 500 eV (PAW, Γ point, dipole correction) then relaxed it for up to 12 steps, towards 0.12 eV/Å. Atoms tagged 0 stayed where the potentials put them, and those tagged 2 moved as one body. The undoped stacks' and crystalline oxides' values were calculated beforehand in our DFT code, with the same PAW files. A threshold shift is the vacuum step of a blank, which is the same stack with a layer of HfO₂, less this stack's. The learned potential is poor for open 4f shells, so it melted Y in place of Dy, and only the DFT relaxation tells the two apart. There Dy is trivalent, with its 4f electrons held in the core, so their levels are left out of the gap.", "check_against_measurements": "This method missed its check: for six elements, differences between mean shifts were 0.32 V off, where 0.25 was allowed and predicting no change gives 0.44. That supports a large change's direction, and not its size. The other quantities are unchecked. Measured with Dy alone, in other stacks: about −0.25 V from a 1 nm cap, of which an unknown share reached the interface (Van Elshocht et al., Journal of Vacuum Science and Technology B 27, 209, 2009).", "limits": "There is no silicon channel, gate metal or fixed charge, and the layer was put at the interface by hand. The potentials have no explicit long-range electrostatics. PET-MAD's energies favour large dipoles more than r²SCAN's do, so it probably exaggerates differences between layers. The slab's free faces can set its gap. The melt's height is fixed by an assumed volume for each oxide, which the added thickness mostly repeats.", "note": "This is one small glass. Its step scatters from glass to glass by 0.6 to 1.2 V, depending on the layer, so only the mean of many is a prediction. A state's shares are as our DFT code divides it among the atoms, and another division would give other shares.", "caution": "Some of these results are doubtful; see the notes after them.", "zero_of_the_shifts": "The blank only adds HfO₂ to HfO₂, which should shift nothing, yet its vacuum step lies 0.26 ± 0.05 V from that of the stack with no layer, for an unknown cause. So the zero of these shifts is unsure by about that much, and those from the blank were mostly more negative than the measured ones.", "threshold_shift_of_all_cells_V": {"mean": -0.479, "standard_error": 0.073, "cells": 128, "mean_from_the_stack_with_no_layer": -0.215}, "r2SCAN": {"vacuum_step_hafnia_less_silica_eV": -1.122, "slab_gap_eV": 4.135, "highest_filled_state_shares": {"O": 0.95, "Si": 0.0, "Hf": 0.03, "La": 0.01, "Dy": 0.0}, "lowest_empty_state_shares": {"O": 0.39, "Si": 0.0, "Hf": 0.61, "La": 0.0, "Dy": 0.0}, "threshold_shift_V": -0.522, "largest_force_left_eV_per_angstrom": 0.112, "dopants": {"Dy": {"effective_coordination_number": 5.52, "oxygen_bond_angstrom": 2.275, "share_of_its_oxygens_on_Si": 0.32, "share_of_its_oxygens_on_Hf": 0.63}, "La": {"effective_coordination_number": 4.54, "oxygen_bond_angstrom": 2.419, "share_of_its_oxygens_on_Si": 0.44, "share_of_its_oxygens_on_Hf": 0.44}}, "Si_O_Si_bridges": 42, "oxygens_on_one_Si": 12, "O_O_bonds": 0}, "structure_from_the_learned_potentials": {"cell_angstrom": [10.5, 10.5, 29.0], "elements": "O O O O O O Si Si Si O O O Si O Si Si Si Si O O O O O Si O O O Si O O Si O O O Si O O O Si O O Si O O O O O Si Si O Si O O O O O Si O O Si O Si O Si Si Si O O Si O O O O Hf Hf O Hf Hf O O Hf O O O Hf O O O O O O O Hf O Hf O O O O O Hf Hf O O O Hf Hf Hf O Hf O Hf O O O Hf O Hf O O O O O Hf O O O O O Hf O O Hf O Hf O O O Hf O O Hf Hf O La O O O O La La O O La O O O Dy O Dy Dy O Dy O", "tags": "11001100000011010001100001110101101101101100000100001011100001010101011112222112122221212122212121222122211211112112121221211112221211111111221211111111111111111111", "positions_angstrom": [[0.712, 4.216, 10.902], [3.004, 5.462, 10.327], [2.245, 6.961, 5.79], [9.739, 0.756, 5.003], [1.798, 0.821, 10.951], [9.742, 0.915, 11.05], [4.377, 3.445, 6.571], [8.325, 4.834, 6.352], [2.793, 5.748, 6.718], [3.972, 4.904, 5.939], [1.731, 2.239, 8.641], [9.006, 8.667, 5.331], [6.338, 10.158, 12.031], [5.86, 8.598, 12.193], [6.05, 4.673, 8.579], [8.708, 1.278, 12.27], [5.438, 9.182, 6.407], [8.047, 7.608, 6.128], [8.058, 1.578, 6.774], [3.788, 0.584, 9.34], [4.039, 7.906, 10.262], [2.16, 9.079, 7.54], [0.265, 2.458, 6.58], [9.608, 6.411, 8.362], [4.755, 3.789, 8.132], [7.029, 3.968, 9.669], [2.695, 4.227, 12.714], [0.455, 10.356, 11.049], [3.973, 8.956, 5.732], [7.598, 2.295, 11.66], [6.451, 1.424, 6.652], [5.841, 4.239, 11.994], [5.634, 7.902, 15.936], [10.213, 9.863, 7.21], [10.015, 5.32, 11.311], [3.14, 2.869, 10.665], [1.187, 9.284, 5.133], [5.501, 6.001, 9.302], [5.554, 6.376, 15.481], [9.506, 5.06, 7.464], [9.594, 6.118, 9.944], [2.326, 4.254, 11.141], [5.422, 9.258, 8.051], [1.712, 4.614, 7.19], [3.032, 2.526, 6.458], [6.487, 8.022, 6.001], [5.645, 2.652, 5.94], [3.967, 6.484, 9.504], [9.346, 2.083, 5.914], [3.34, 6.514, 8.031], [2.411, 8.58, 6.005], [6.914, 4.845, 7.198], [7.887, 10.362, 12.473], [8.411, 7.38, 7.737], [0.524, 9.46, 9.688], [9.458, 1.82, 13.603], [2.626, 1.589, 9.782], [0.404, 7.352, 8.134], [8.251, 6.157, 5.415], [1.647, 2.975, 7.212], [6.047, 0.08, 5.848], [4.327, 8.18, 11.876], [5.942, 1.275, 8.185], [7.238, 3.826, 11.289], [10.173, 9.781, 5.589], [5.314, 0.065, 9.038], [8.738, 3.546, 5.43], [6.102, 10.4, 10.415], [0.667, 8.96, 8.154], [8.613, 4.616, 11.77], [5.448, 0.661, 12.904], [5.232, 1.426, 17.014], [3.855, 3.941, 18.205], [2.005, 4.374, 22.464], [9.002, 4.368, 22.471], [0.253, 0.233, 22.173], [0.259, 6.958, 23.566], [7.309, 7.858, 19.846], [5.493, 9.404, 20.288], [7.256, 5.484, 22.186], [5.674, 0.113, 18.506], [7.256, 0.234, 22.18], [5.508, 5.814, 23.997], [0.238, 2.955, 21.982], [3.755, 1.705, 23.566], [9.002, 6.641, 20.136], [2.003, 0.565, 23.983], [5.518, 4.167, 20.329], [5.502, 3.002, 23.95], [8.898, 4.358, 16.298], [2.014, 8.258, 23.929], [3.772, 8.207, 21.977], [0.25, 1.706, 23.565], [2.022, 4.102, 20.337], [3.763, 6.96, 23.565], [2.068, 0.641, 16.767], [9.009, 8.255, 23.943], [7.186, 9.202, 18.244], [2.009, 5.818, 23.989], [1.997, 3.005, 23.932], [5.509, 9.62, 22.461], [0.146, 7.741, 19.809], [9.005, 0.56, 23.99], [3.758, 0.234, 22.171], [5.513, 8.256, 23.94], [7.107, 2.752, 19.904], [8.987, 10.28, 18.26], [5.508, 4.369, 22.473], [3.274, 9.278, 12.409], [3.775, 2.93, 19.925], [2.281, 1.698, 19.527], [5.505, 5.446, 18.574], [5.5, 0.56, 23.988], [7.308, 6.398, 18.359], [1.993, 6.89, 19.885], [7.252, 1.706, 23.573], [7.046, 3.84, 18.263], [9.004, 9.619, 22.463], [4.594, 3.22, 14.568], [9.012, 5.812, 23.994], [3.763, 2.956, 21.984], [1.818, 1.969, 14.462], [3.76, 5.482, 22.181], [1.735, 10.491, 18.604], [0.278, 9.104, 18.233], [5.299, 1.602, 19.871], [8.958, 3.733, 20.199], [8.996, 3.003, 23.948], [7.251, 2.953, 21.987], [2.007, 9.624, 22.457], [8.985, 9.24, 20.247], [0.255, 5.481, 22.18], [3.726, 8.033, 19.822], [2.078, 9.411, 20.338], [0.394, 2.78, 19.892], [5.443, 6.873, 20.047], [10.403, 1.02, 19.117], [0.207, 3.862, 18.323], [4.59, 4.961, 13.4], [3.744, 9.478, 18.247], [0.253, 8.205, 21.98], [7.261, 6.96, 23.572], [9.01, 5.125, 18.224], [7.262, 8.204, 21.982], [3.473, 1.54, 12.887], [1.799, 4.25, 16.143], [0.012, 6.449, 18.073], [0.175, 6.131, 12.542], [3.94, 6.188, 15.096], [0.265, 3.886, 14.676], [0.417, 0.084, 14.975], [5.796, 5.19, 16.579], [3.853, 6.783, 12.563], [6.836, 3.186, 15.992], [7.575, 1.162, 18.826], [6.307, 5.714, 14.211], [1.762, 8.514, 15.012], [1.696, 7.78, 13.031], [9.239, 0.346, 16.425], [1.933, 5.315, 18.193], [3.532, 8.165, 16.287], [0.497, 9.543, 12.435], [3.226, 2.544, 16.257], [3.815, 6.738, 18.04]]}, "structure_after_r2SCAN": {"cell_angstrom": [10.5, 10.5, 29.0], "elements": "O O O O O O Si Si Si O O O Si O Si Si Si Si O O O O O Si O O O Si O O Si O O O Si O O O Si O O Si O O O O O Si Si O Si O O O O O Si O O Si O Si O Si Si Si O O Si O O O O Hf Hf O Hf Hf O O Hf O O O Hf O O O O O O O Hf O Hf O O O O O Hf Hf O O O Hf Hf Hf O Hf O Hf O O O Hf O Hf O O O O O Hf O O O O O Hf O O Hf O Hf O O O Hf O O Hf Hf O La O O O O La La O O La O O O Dy O Dy Dy O Dy O", "tags": "11001100000011010001100001110101101101101100000100001011100001010101011112222112122221212122212121222122211211112112121221211112221211111111221211111111111111111111", "positions_angstrom": [[0.665, 4.147, 10.816], [2.955, 5.415, 10.291], [2.245, 6.961, 5.79], [9.739, 0.756, 5.003], [1.783, 0.774, 10.913], [9.733, 0.884, 11.046], [4.377, 3.445, 6.571], [8.325, 4.834, 6.352], [2.793, 5.748, 6.718], [3.972, 4.904, 5.939], [1.731, 2.239, 8.641], [9.006, 8.667, 5.331], [6.309, 10.083, 12.031], [5.84, 8.522, 12.162], [6.05, 4.673, 8.579], [8.652, 1.204, 12.233], [5.438, 9.182, 6.407], [8.047, 7.608, 6.128], [8.058, 1.578, 6.774], [3.784, 0.571, 9.331], [3.987, 7.88, 10.256], [2.16, 9.079, 7.54], [0.265, 2.458, 6.58], [9.608, 6.411, 8.362], [4.755, 3.789, 8.132], [7.018, 3.931, 9.649], [2.574, 4.196, 12.691], [0.441, 10.321, 11.036], [3.973, 8.956, 5.732], [7.546, 2.215, 11.619], [6.451, 1.424, 6.652], [5.807, 4.15, 11.979], [5.424, 7.755, 15.953], [10.213, 9.863, 7.21], [9.972, 5.237, 11.262], [3.122, 2.834, 10.67], [1.187, 9.284, 5.133], [5.484, 5.978, 9.33], [5.405, 6.242, 15.447], [9.506, 5.06, 7.464], [9.56, 6.095, 9.936], [2.274, 4.206, 11.107], [5.422, 9.258, 8.051], [1.712, 4.614, 7.19], [3.032, 2.526, 6.458], [6.487, 8.022, 6.001], [5.645, 2.652, 5.94], [3.942, 6.453, 9.509], [9.346, 2.083, 5.914], [3.34, 6.514, 8.031], [2.411, 8.58, 6.005], [6.914, 4.845, 7.198], [7.873, 10.271, 12.43], [8.411, 7.38, 7.737], [0.495, 9.435, 9.68], [9.354, 1.74, 13.589], [2.622, 1.569, 9.77], [0.404, 7.352, 8.134], [8.251, 6.157, 5.415], [1.647, 2.975, 7.212], [6.047, 0.08, 5.848], [4.302, 8.113, 11.868], [5.942, 1.275, 8.185], [7.199, 3.753, 11.263], [10.173, 9.781, 5.589], [5.313, 0.061, 9.036], [8.738, 3.546, 5.43], [6.069, 10.381, 10.426], [0.667, 8.96, 8.154], [8.586, 4.521, 11.737], [5.459, 0.565, 12.964], [5.033, 1.116, 16.895], [3.659, 3.648, 18.096], [1.77, 4.034, 22.36], [8.768, 4.028, 22.366], [0.019, -0.108, 22.068], [0.024, 6.617, 23.461], [7.082, 7.546, 19.752], [5.278, 9.085, 20.188], [7.022, 5.143, 22.081], [5.462, -0.206, 18.396], [7.022, -0.106, 22.075], [5.273, 5.474, 23.892], [0.003, 2.614, 21.877], [3.52, 1.364, 23.461], [8.781, 6.332, 20.064], [1.769, 0.224, 23.878], [5.286, 3.851, 20.227], [5.267, 2.662, 23.845], [8.685, 4.097, 16.204], [1.779, 7.917, 23.824], [3.538, 7.866, 21.873], [0.015, 1.366, 23.46], [1.795, 3.791, 20.228], [3.528, 6.619, 23.46], [1.884, 0.328, 16.661], [8.774, 7.915, 23.838], [6.983, 8.887, 18.152], [1.774, 5.478, 23.884], [1.762, 2.664, 23.827], [5.274, 9.279, 22.356], [-0.089, 7.437, 19.708], [8.77, 0.219, 23.886], [3.523, -0.106, 22.066], [5.278, 7.916, 23.836], [6.868, 2.439, 19.793], [8.768, 9.974, 18.158], [5.273, 4.028, 22.369], [3.258, 9.209, 12.427], [3.552, 2.629, 19.819], [2.057, 1.44, 19.317], [5.277, 5.148, 18.467], [5.265, 0.219, 23.884], [7.093, 6.087, 18.29], [1.761, 6.596, 19.807], [7.018, 1.365, 23.468], [6.812, 3.533, 18.157], [8.769, 9.278, 22.359], [4.462, 3.066, 14.514], [8.777, 5.472, 23.89], [3.528, 2.615, 21.88], [1.726, 1.756, 14.382], [3.526, 5.141, 22.076], [1.509, 10.189, 18.505], [0.055, 8.8, 18.115], [5.055, 1.292, 19.731], [8.722, 3.412, 20.093], [8.761, 2.662, 23.844], [7.016, 2.612, 21.883], [1.772, 9.283, 22.353], [8.765, 8.926, 20.148], [0.02, 5.14, 22.075], [3.5, 7.724, 19.726], [1.847, 9.117, 20.23], [0.165, 2.471, 19.779], [5.208, 6.557, 19.948], [10.184, 0.7, 19.037], [-0.021, 3.551, 18.218], [4.494, 4.849, 13.355], [3.528, 9.2, 18.174], [0.018, 7.865, 21.875], [7.026, 6.619, 23.467], [8.785, 4.812, 18.133], [7.028, 7.864, 21.878], [3.423, 1.348, 12.86], [1.619, 4.004, 16.085], [-0.215, 6.143, 17.996], [0.133, 6.03, 12.496], [3.792, 6.032, 15.021], [0.119, 3.744, 14.56], [0.256, -0.134, 14.922], [5.615, 4.991, 16.479], [3.827, 6.702, 12.512], [6.625, 2.886, 15.867], [7.352, 0.846, 18.742], [6.176, 5.677, 14.149], [1.573, 8.296, 14.918], [1.646, 7.648, 12.946], [9.026, 0.071, 16.338], [1.708, 5.015, 18.14], [3.303, 7.936, 16.241], [0.488, 9.464, 12.391], [3.034, 2.287, 16.185], [3.572, 6.456, 17.952]]}, "notes_on_the_results": {"known_limit": "Where our DFT code holds a lanthanide's 4f shell in the core, it uses pslibrary's PAW files with an added f projector. That projector was set by agreement with VASP, so a repeat in VASP isn't wholly independent. "}, "run_times": ["melt and quench of 2 cells with the learned potential PET-MAD, 64 runs (164 atoms): 2,774 to 5,912 s each on 4 vCPUs (AMD EPYC, Intel Xeon).", "r²SCAN relaxation in our DFT code, 128 runs (164 atoms): 111 to 2,070 s each on 16 vCPUs (AMD EPYC, Intel Xeon).", "HSE06 single point in our DFT code, 4 runs (164 atoms): 469 to 1,177 s each on 16 vCPUs (AMD EPYC, Intel Xeon)."]}